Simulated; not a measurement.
{"what": "the F 1s, Ga 2p, Zn 2p and O 1s XPS lines at a defect", "defect": "a vacancy of O", "passivant": "F", "place": "0.2 Å into the amorphous Al₂O₃ from interface 1, amorphous InGaZn₄O₇ under amorphous Al₂O₃", "stack": "amorphous Al₂O₃ on amorphous InGaZn₄O₇", "model": "The clean cell has 273 atoms and is 11.0 × 11.0 Å in the plane. It repeats 14 Å of amorphous InGaZn₄O₇ and 11 Å of amorphous Al₂O₃, with no vacuum. The periodic stack has 14 Å of amorphous InGaZn₄O₇ and 11 Å of amorphous Al₂O₃, with two abrupt interfaces and no hydrogen. Both glasses were melted and quenched together, with walls to keep their cations from mixing, on the learned potential NEP89, and then annealed on the learned potential PET-MAD, while a restraint kept the layers from polarising along the normal. This one was chosen from 10 that r²SCAN relaxed, by their energies, gaps, built-in fields and odd coordinations. r²SCAN aged it by keeping whichever of 490 local disturbances lowered it, and relaxed its atoms and its period at a fixed area. The disorder of so small a cell leaves a built-in field of about 0.6 V/nm in the amorphous Al₂O₃, in r²SCAN. It is one model of many possible local structures.", "method": "XPS binding energies by ΔSCF in VASP 6.6.1, with plane waves to 420 eV and PAW potentials, in the screened hybrid HSE06, the meta-GGA r²SCAN and the GGA PBEsol, each self-consistent. A binding energy is the total energy with one core electron taken from one atom, less the ground state's, with the atoms held. The valence electrons relax about the hole. The hole is spherical and has no spin, and the other core electrons are frozen, so there are no multiplets, spin–orbit splittings, satellites or widths. The structures were relaxed beforehand in our DFT code's HSE06. The runs have the one k-point (¼, ¼, ¼). The electron leaves the cell, and the hole's periodic images are removed by this study's own solution of Komsa and Pasquarello's model, with the layers' calculated optical permittivities. That leaves a lone hole at its nearest interface, with the thick layer on each side going on for ever, and with any layer of under 8.5 Å between them as it is. No layer has free carriers. The defect has the lowest form that a search found near its site, from starts that were built by rule or proposed by learned potentials. It's named as it was built, and its bonds show what it became. Only a few of the added and near atoms have a hole. Most near ones were picked for a bond to an added atom or for the largest change of their potential in our DFT code, so they aren't typical. Each charge has the spin that a search for lower electronic states found in our DFT code, and keeps it with the hole. Of the charges that stayed at the defect, those given are up to three that HSE06 has lowest as the Fermi level crosses the upper half of the gap of amorphous InGaZn₄O₇, with the one at its top, and the neutral one of a bare O vacancy. None under −4 was tried, and those over +4 only for some impurities and added protons. The defect's own images are removed by that model too, with static permittivities, and its cell is lined up with the clean stack at the far atoms. The PAW files are Al_GW, F, Ga_d, In_d, O and Zn. VASP's warning from BRMIX comes once, as a charged cell's run starts from neutral atoms' densities, and is harmless there. Where mixing didn't settle, a run went on by direct minimisation, and any error from FEXCP is that first try's.", "known_errors": "Against measurements, this study's HSE06 values (r²SCAN's at metals) were off on average by 0.32 eV (28.4%) in 55 shifts of atoms at interfaces or defects (with the right sign in 50 of the 51 of 0.3 eV or more), 0.33 eV (12.1%) in 16 shifts between layers (with the right sign in 16 of the 16 of 0.3 eV or more) and 0.42 eV (42% of a typical shift of 1 eV) in 38 lines counted from another element's or from a metal's Fermi level. Our marks are 25% with nine right signs in ten for each of the first two groups, and 0.5 eV for the third. By those, the first misses. Without GeO₂'s values, whose miss led us to change Ge's PAW file, the first group was 0.29 eV (26.6%) off, and the first misses. 49 more measured values have no calculated one. A measured peak's assignment to a bonding is itself often inferred, and some were measured on another shell, as Ga's and Ge's 3d. Of the shifts in the first two groups, Ga's 6 were 0.39 eV (55%) off, too small; O's 12 were 0.50 eV (32.1%) off. As a test of the frozen core, HSE06's shifts between gas molecules were set against all-electron ΔSCF in PySCF: F 1s was, on average over 9 shifts, 0.05 eV (3%) off, mostly too large; Ga 2p was, on average over 2 shifts, 0.08 eV (5%) too large; Zn 2p was, on average over 2 shifts, 0.07 eV (5%) too small; O 1s was, on average over 15 shifts, 0.02 eV (1%) off. In r²SCAN, a cell of twice the area moved six shifts in three clean stacks by up to 0.04 eV (4% of a shift of 1 eV), and a 4 × 4 mesh of k-points by up to 0.01. A shift between two layers includes this model's interface dipole. Its error can only be judged from the band offsets, which have the functional's own error too. Over this study's defects the size checks average 0.02, 0.03 and 0.07 eV at charges 0, ±1 and ±2 (about 9, 3 and 6% of the initial-state changes), though far-reaching forms have none. At ±3 and ±4, where few have one, the correction for the defect's images averages 0.4 eV (25%). No higher charge has one, so those are the least sure. ", "conventions": "A shift is positive where the binding energy is higher, and counts from a layer's mean line in the clean stack: Ga 2p, Zn 2p and O 1s from that of the amorphous InGaZn₄O₇ and O 1s from that of the amorphous Al₂O₃. A mean line is that of the layer's regular inner atoms, with their mean initial state and the mean screening of up to three of them. A shift's initial-state part is that of the core's Kohn–Sham level in the ground state, and its final-state part is the rest, which comes from how the hole is screened. Where both layers have an element, each atom's shift counts from the layer in which it lies. No shift between the two layers is given, since this model's interface dipole is probably far from a real stack's. Each binding energy is calculated as a difference from the same line in a gas, and put on an absolute scale by the measured F 1s at 694.23 eV in HF (as given in Huang, J. Chem. Theory Comput., 20, 7990, 2024), Zn 2p₃/₂ at 1029.1 eV in Zn (as given in J. Chem. Phys., 68, 696, 1978) and O 1s at 539.9 eV in H₂O (as given in Huang, J. Chem. Theory Comput., 20, 7990, 2024). A shift uses no measured value. The valence edge of amorphous InGaZn₄O₇ is its bulk's, at the layer's middle in the clean stack, in each functional's own bands, and a crystal's includes spin–orbit coupling. Its distance from this cell's last filled level is our DFT code's, with r²SCAN's for PBEsol. A measurement from the Fermi level is higher by that level's height over the edge. An IAO charge is an atom's charge in our DFT code's intrinsic atomic orbitals, in HSE06, without the hole. Atoms keep their numbers in the clean stack. A depth counts from the plane that divides two layers, which an interface's own atoms can lie on either side of. Interface 1 is amorphous InGaZn₄O₇ under amorphous Al₂O₃. Interface 2 is amorphous InGaZn₄O₇ over amorphous Al₂O₃. Added atoms follow the last. A change is an atom's binding energy with the defect, less its own in the clean stack. Places in Å count from the defect's centre, with z across the layers.", "mean_lines_of_the_clean_stack": [{"line": "Ga 2p", "layer": "amorphous InGaZn₄O₇", "inner_atoms": 6, "of_which_a_hole_counts_in_the_mean": 3, "shift_eV": "the zero", "Ga 2p binding energy from the valence edge of amorphous InGaZn₄O₇, less that of gaseous GaCl₃ from the vacuum, eV": {"HSE06": -11.01, "r²SCAN": -10.28, "PBEsol": -10.06}, "standard_deviation_of_their_initial_state_shifts_in_PBEsol_eV": 0.23, "slope_of_the_layer's_initial_state_shifts_along_z_in_PBEsol_eV_per_nm": -0.35, "part of the line that is screening by the other layers, in the continuum model, eV": 0.04}, {"line": "Zn 2p", "layer": "amorphous InGaZn₄O₇", "inner_atoms": 23, "of_which_a_hole_counts_in_the_mean": 3, "shift_eV": "the zero", "Zn 2p₃/₂ binding energy from the valence edge of amorphous InGaZn₄O₇, eV": {"HSE06": 1019.21, "r²SCAN": 1019.88, "PBEsol": 1019.96}, "standard_deviation_of_their_initial_state_shifts_in_PBEsol_eV": 0.23, "slope_of_the_layer's_initial_state_shifts_along_z_in_PBEsol_eV_per_nm": -0.35, "part of the line that is screening by the other layers, in the continuum model, eV": 0.03}, {"line": "O 1s", "layer": "amorphous InGaZn₄O₇", "inner_atoms": 42, "of_which_a_hole_counts_in_the_mean": 3, "shift_eV": "the zero", "O 1s binding energy from the valence edge of amorphous InGaZn₄O₇, eV": {"HSE06": 527.95, "r²SCAN": 528.76, "PBEsol": 529.07}, "standard_deviation_of_their_initial_state_shifts_in_PBEsol_eV": 0.35, "slope_of_the_layer's_initial_state_shifts_along_z_in_PBEsol_eV_per_nm": -0.35, "part of the line that is screening by the other layers, in the continuum model, eV": 0.03}, {"line": "O 1s", "layer": "amorphous Al₂O₃", "inner_atoms": 34, "of_which_a_hole_counts_in_the_mean": 3, "shift_eV": "the zero", "standard_deviation_of_their_initial_state_shifts_in_PBEsol_eV": 0.35, "slope_of_the_layer's_initial_state_shifts_along_z_in_PBEsol_eV_per_nm": 0.39, "part of the line that is screening by the other layers, in the continuum model, eV": -0.05}], "the_same_atoms_in_the_clean_stack": [{"atom": "Ga4", "place": "at interface 1", "bonds_angstrom": {"O77": 1.832, "O115": 1.867, "O215": 1.904, "O248": 1.949}, "iao_charge": 1.13, "Ga 2p shift, eV": {"HSE06": 0.96, "r²SCAN": 0.96, "PBEsol": 0.9}, "parts_of_PBEsol's_shift_eV": {"initial_state": 0.72, "final_state": 0.18}}, {"atom": "Zn52", "place": "1.3 Å into the amorphous InGaZn₄O₇ from interface 1", "bonds_angstrom": {"O123": 1.932, "O118": 1.979, "O259": 2.004, "O215": 2.008}, "iao_charge": 1.5, "Zn 2p shift, eV": {"HSE06": 0.24, "r²SCAN": 0.25, "PBEsol": 0.28}, "parts_of_PBEsol's_shift_eV": {"initial_state": 0.17, "final_state": 0.11}}, {"atom": "O248", "place": "1.0 Å into the amorphous InGaZn₄O₇ from interface 1", "bonds_angstrom": {"Al185": 1.891, "Ga5": 1.943, "Ga4": 1.949, "Zn34": 2.294}, "iao_charge": -0.84, "O 1s shift, eV": {"HSE06": 1.16, "r²SCAN": 1.15, "PBEsol": 1.07}, "parts_of_PBEsol's_shift_eV": {"initial_state": 0.59, "final_state": 0.48}}], "with_the_defect": [{"charge": "+1", "net_spin_moment_mu_B": 0, "Fermi levels at which our DFT code's HSE06 has it lowest of the charges that stayed at the defect, in eV over the valence edge of amorphous InGaZn₄O₇ where that layer comes nearest, in a gap of 2.47 eV": [0.0, 2.47], "place": "0.3 Å into the amorphous Al₂O₃ from interface 1", "new_bonds_angstrom": {"Ga4–O114": 1.96, "Zn34–F274": 2.21, "Zn52–F274": 2.07, "Al168–F274": 1.84}, "atoms_with_a_hole": [{"atom": "F274", "which": "added", "place": "0.3 Å into the amorphous Al₂O₃ from interface 1", "bonds_angstrom": {"Al168": 1.84, "Zn52": 2.072, "Zn34": 2.208}, "bond_angles_degrees": [98, 111, 133], "iao_charge": -0.63, "F 1s binding energy on a scale that puts the mean O 1s line of the amorphous Al₂O₃ at 531 eV, eV": {"HSE06": 686.27, "r²SCAN": 686.25, "PBEsol": 686.04}}, {"atom": "Ga4", "which": "2.9 Å from the defect's centre", "place": "0.1 Å into the amorphous InGaZn₄O₇ from interface 1", "bonds_angstrom": {"O77": 1.813, "O248": 1.886, "O115": 1.89, "O114": 1.962}, "iao_charge": 1.16, "Ga 2p shift, eV": {"HSE06": 1.46, "r²SCAN": 1.42, "PBEsol": 1.33}, "parts_of_PBEsol's_shift_eV": {"initial_state": 1.18, "final_state": 0.15}, "change_eV": {"HSE06": 0.5, "r²SCAN": 0.46, "PBEsol": 0.43}, "parts_of_PBEsol's_change_eV": {"initial_state": 0.46, "final_state": -0.03}}, {"atom": "Zn52", "which": "bonded to the added F", "place": "1.5 Å into the amorphous InGaZn₄O₇ from interface 1", "bonds_angstrom": {"O123": 1.913, "O118": 1.941, "O259": 1.967, "F274": 2.072}, "iao_charge": 1.5, "Zn 2p shift, eV": {"HSE06": 0.77, "r²SCAN": 0.75, "PBEsol": 0.73}, "parts_of_PBEsol's_shift_eV": {"initial_state": 0.56, "final_state": 0.17}, "change_eV": {"HSE06": 0.53, "r²SCAN": 0.51, "PBEsol": 0.45}, "parts_of_PBEsol's_change_eV": {"initial_state": 0.39, "final_state": 0.06}}, {"atom": "O248", "which": "3.0 Å from the defect's centre", "place": "0.9 Å into the amorphous InGaZn₄O₇ from interface 1", "bonds_angstrom": {"Ga4": 1.886, "Al185": 1.932, "Ga5": 1.986, "Zn34": 2.16}, "iao_charge": -0.85, "O 1s shift, eV": {"HSE06": 1.93, "r²SCAN": 1.9, "PBEsol": 1.78}, "parts_of_PBEsol's_shift_eV": {"initial_state": 1.32, "final_state": 0.46}, "change_eV": {"HSE06": 0.77, "r²SCAN": 0.75, "PBEsol": 0.71}, "parts_of_PBEsol's_change_eV": {"initial_state": 0.72, "final_state": -0.01}}], "near_atoms_angstrom": {"F274": [0.0, 0.0, 0.0], "Al168": [-0.23, 0.48, 1.76], "Zn52": [0.44, 1.07, -1.72], "Zn34": [-1.85, -1.19, -0.23], "O222": [-1.4, -1.1, 1.74], "O118": [1.89, 1.9, -0.74], "O228": [-1.8, 1.35, 1.67], "O70": [0.63, 2.09, 1.86], "O252": [1.31, -0.15, 2.6], "Ga4": [1.12, -2.68, -0.32], "O248": [-0.58, -2.68, -1.14], "O259": [0.5, -0.47, -2.94], "O123": [-1.16, 1.83, -2.45], "O77": [2.31, -1.87, -1.42], "O255": [-3.36, 0.07, -0.12], "O115": [1.71, -2.51, 1.46], "Al166": [1.48, 2.98, 0.63]}, "PBEsol's initial-state changes of the near atoms' lines, with no hole, eV": {"Al168 2p": 0.36, "Zn52 2p": 0.39, "Zn34 2p": 0.23, "O222 1s": 0.4, "O118 1s": 0.3, "O228 1s": 0.17, "O70 1s": 0.15, "O252 1s": 0.28, "Ga4 2p": 0.46, "O248 1s": 0.72, "O259 1s": 0.37, "O123 1s": 0.24, "O77 1s": 0.22, "O255 1s": 0.18, "O115 1s": 0.08, "Al166 2p": 0.34}}], "agreement_of_the_functionals_on_the_changes": {"margin": 0.1, "all methods": {"on_each_atom's_sign": {"agree": 3, "disagree": 0}, "on_each_pair's_order": {"agree": 2, "disagree": 0, "too_close_to_tell": 1}}, "r²SCAN against HSE06": {"on_each_atom's_sign": {"agree": 3, "disagree": 0}, "on_each_pair's_order": {"agree": 2, "disagree": 0, "too_close_to_tell": 1}, "mean_difference": -0.0267, "mean_absolute_difference_as_percent_of_the_mean_size": 4.4, "mean_absolute_difference_in_changes_between_atoms_as_percent_of_their_mean_size": 7.4}, "PBEsol against HSE06": {"on_each_atom's_sign": {"agree": 3, "disagree": 0}, "on_each_pair's_order": {"agree": 2, "disagree": 0, "too_close_to_tell": 1}, "mean_difference": -0.07, "mean_absolute_difference_as_percent_of_the_mean_size": 11.7, "mean_absolute_difference_in_changes_between_atoms_as_percent_of_their_mean_size": 7.4}}, "median minutes for one hole on 32 CPUs, with each functional starting from the last one's orbitals": {"PBEsol": 8.0, "r²SCAN": 5.8, "HSE06": 56.0}, "run_times": ["single points of the ground state in VASP, in PBEsol, then r²SCAN, then HSE06, 2 runs (273 atoms): 4,631 to 5,150 s each on 32 vCPUs (AMD EPYC).", "single points with a core hole in VASP, in PBEsol, then r²SCAN, then HSE06, 19 runs (273 atoms): 3,223 to 10,407 s each on 32 vCPUs (AMD EPYC, Intel Xeon)."]}